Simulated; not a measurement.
{"formula": "GdNiAl4Ge2", "space_group": "R-3m", "property": "electric field gradients and quadrupole couplings", "method": {"name": "r²SCAN", "program": "our DFT code", "known_error": "In our tests on 74 crystals, none a known magnet or with a U, 83 quadrupole couplings lay typically 10% from the measured ones, but small ones can be far off, and in four salts with nearly degenerate d orbitals Fe's Mössbauer splittings were mostly 1.6 to 3 times too large."}, "notes": ["The gradients are for atoms at rest. Vzz is the tensor's principal value of largest size. A coupling is the size of eQVzz/h, for the isotope's tabulated quadrupole moment Q (Stone, IAEA, INDC(NDS)-0833, 2021). A site's number counts its element's sites in the structure's order.", "Spin–orbit coupling is left out, which can move the gradients at and beside Gd. In our tests it moved some heavy elements' by next to nothing, and Bi's in Bi₂Se₃ by over half.", "The gradient at Ni is less sure than the known error says. In our repeats of gradients over 0.3 × 10²¹ V/m² that passed our other checks, our DFT code's and VASP's sizes differed by over a quarter at 17 of 48 sites of Ni and 12 of 44 of Ir, against 4% of all others.", "The gradient at Gd is less sure than the known error says: in our tests on three metals, Gd's was 0.4 to 1.6 times the measured one.", "The gradients are those of the magnetic state, whose order, uneven filling of the orbitals or slight distortion can give a site a gradient or an asymmetry that the structure's symmetry forbids. Where it makes a site's atoms differ, the largest is given. An NQR line leaves out the hyperfine field of that order, which would split it.", "The remaining notes are on the crystal's structure and ground state.", "r²SCAN can choose the wrong magnetic order in a metal."], "caution": "Some of these results are doubtful; see the notes after them.", "structure": {"cell": {"a": 4.078, "c": 30.991}, "sites": [["Gd", "3a", 0, 0, 0], ["Ni", "3b", 0, 0, 0.5], ["Al", "6c", 0, 0, 0.1889], ["Al", "6c", 0, 0, 0.4232], ["Ge", "6c", 0, 0, 0.2758]], "relaxed_in": "r²SCAN", "starting_structure": "a calculated one from the Open Quantum Materials Database"}, "values": {"sites": {"Gd": {"Vzz_1e21_V_per_m2": 2.35, "asymmetry": 0.0, "isotope": "155Gd", "quadrupole_coupling_size_MHz": 72.2, "highest_NQR_line_MHz": 36.1}, "Ni": {"Vzz_1e21_V_per_m2": -0.92, "asymmetry": 0.0, "isotope": "61Ni", "quadrupole_coupling_size_MHz": 3.59, "highest_NQR_line_MHz": 1.79}, "Al1": {"Vzz_1e21_V_per_m2": 2.68, "asymmetry": 0.0, "Vzz_axis": "along c (towards a neighbouring Ge)", "isotope": "27Al", "quadrupole_coupling_size_MHz": 9.5, "highest_NQR_line_MHz": 2.85}, "Al2": {"Vzz_1e21_V_per_m2": -2.25, "asymmetry": 0.0, "Vzz_axis": "along c (towards a neighbouring Ni)", "isotope": "27Al", "quadrupole_coupling_size_MHz": 7.96, "highest_NQR_line_MHz": 2.39}, "Ge": {"Vzz_1e21_V_per_m2": -0.3, "asymmetry": 0.0, "isotope": "73Ge", "quadrupole_coupling_size_MHz": 1.43, "highest_NQR_line_MHz": 0.238}}}, "ground_state": {"method": "r²SCAN", "program": "our DFT code", "energy_above_hull_meV_per_atom": 0, "magnetic_order": "antiferromagnetic", "kind_of_order_is_decided_in_this_method": false}, "notes_on_the_results": {"notes": ["By Löwdin's projections, Al1's p orbital along the axis of Vzz holds 0.60 electrons, and the two across it 0.78 each on average; Al2's p orbital along the axis of Vzz holds 0.79 electrons, and the two across it 0.60 each on average. These counts move charge from anions to cations, so they compare only between sites with like neighbours, and to about 0.03 electron. In our tests an imbalance of under 0.2 electron followed the gradient poorly.", "At Gd, Ni and Ge, a coarser mesh of k-points may change the gradient by up to a quarter, or by 0.04 × 10²¹ V/m² where it is small.", "The remaining notes are on the crystal's structure and ground state.", "The magnetic order is undecided, since the lowest states are too close to rank with confidence."]}, "run_times": {"this_property": ["Our DFT code, r²SCAN single point with electric field gradients, 2 runs (16 atoms, spin-polarised): 19 s (361 k-points) and 35 s (800 k-points) on 16 vCPUs (AMD EPYC).", "Our DFT code, r²SCAN single point (16 atoms, 361 k-points, spin-polarised): 25 s on 16 vCPUs (AMD EPYC).", "Together these used 21 vCPU-minutes."]}}